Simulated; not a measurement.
{"formula": "Rb2NaEuBr6", "space_group": "Fm-3m", "property": "effective masses", "method": {"name": "r²SCAN+rVV10 without spin–orbit coupling or phonons, as the bare bands' conductivity masses, averaged over each edge's carriers at 300 K", "program": "The DFT code and BoltzTraP2 26.3.1"}, "notes": ["The distance to the next band is the least at one k-point, among the states within 0.1 eV of the edge.", "The masses are averaged over magnetic domains.", "Spin–orbit coupling on its heavy atoms can change the masses markedly.", "The moments are held in their order, which a real crystal may have lost at 300 K. Another order, even of nearly the same energy, can halve or double a heavy mass.", "The remaining notes are on the crystal's structure and ground state.", "r²SCAN puts Eu's filled 4f levels too high, which narrows the gap of a compound of divalent Eu or closes it, and its volume can be 5% too small. It also binds trivalent Eu too weakly, by about 0.6 eV for each Eu atom beyond its usual error, in our test against measurement.", "Beside the open 4f shell of trivalent Ce, Eu or Yb, the gap in r²SCAN+rVV10 usually opens at the 4f levels, and was 4 to 8 times too narrow in our tests on five oxides.", "r²SCAN+rVV10 can choose the wrong magnetic order, or give one to a crystal that really has none."], "caution": "Some of these results are doubtful; see the notes after them.", "structure": {"cell": {"a": 11.236}, "sites": [["Rb", "8c", 0.25, 0.25, 0.25], ["Na", "4a", 0, 0, 0], ["Eu", "4b", 0.5, 0.5, 0.5], ["Br", "24e", 0.2497, 0, 0]], "relaxed_in": "r²SCAN+rVV10", "starting_structure": "a calculated one from the Alexandria database"}, "values": {"electron_mass_mₑ": 5.6, "electron_density_of_states_mass_mₑ": 4.5, "effective_density_of_conduction_states_at_300_K_per_cm3": 2.4e+20, "distance_to_the_next_conduction_band_of_its_spin_eV": 4.16, "hole_mass_mₑ": 2.5, "hole_density_of_states_mass_mₑ": 6.1, "effective_density_of_valence_states_at_300_K_per_cm3": 3.8e+20, "distance_to_the_next_valence_band_of_its_spin_eV": 0.0}, "ground_state": {"method": "r²SCAN+rVV10", "program": "dft", "energy_above_hull_meV_per_atom": 55, "magnetic_order": "antiferromagnetic", "kind_of_order_is_decided_in_this_method": false}, "notes_on_the_results": {"notes": ["The gap of these bands, 0.23 eV, is well under HSE06's, 1.59, so their edges may be other states than the real ones, or have other shapes.", "The magnetic cell is twice as large as the crystal's primitive cell. That folds the bands, so the next band can be the same one, brought from another wavevector.", "The remaining notes are on the crystal's structure and ground state.", "Its Eu has a moment of about 6 μB, which marks it as trivalent, or nearly so. The real trivalent ion has no moment in its ground state, since its orbital moment, which is left out here, cancels its spin. r²SCAN+rVV10 also puts its one empty majority-spin 4f level at or just above the Fermi level, which closes any real gap or makes it far too narrow.", "The magnetic order is undecided, since the lowest states are too close to rank with confidence. The spins lie 7.9 Å or more apart and hardly couple, so they would be paramagnetic at all but the lowest temperatures.", "A distortion to a lower symmetry strains the crystal by up to 1.8% and shifts atoms by up to 0.04 Å, which is averaged out in the structure that is given."], "on_the_method": {"known_error": "We have no test on magnets or on bands as narrow as its electrons', whose masses depend strongly on the functional, and whose real carriers often hop as small polarons."}}, "run_times": {"this_property": ["r²SCAN+rVV10 single point with band energies, 7 runs (20 atoms, 64 k-points, spin-polarised): from 15 s (bands at 24 k-points) to 2.1 min (bands at 320 k-points) on 16 vCPUs, summing to 8.6 min.", "BoltzTraP2, band interpolation and Boltzmann transport (20 atoms, 24 bands, 475 irreducible k-points): 33 s on 4 vCPUs (Intel Xeon).", "Together these used 2.3 vCPU-hours."]}}